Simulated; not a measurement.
{"formula": "Pd2Ge0.476As0.524", "space_group": "P-62m", "property": "random alloy", "of": {"alloy": "Pd2Ge1-xAsx", "x": 0.524}, "method": {"name": "r²SCAN on a special quasirandom cell of 63 atoms, at 0 K and without the entropy of mixing", "program": "The DFT code, and icet 4.0 for the arrangement", "known_error": "We have no test on such alloys, and in our tests on eight alloys of two metals, the mixing energy missed the measured or fitted one by 17 meV per atom on average, and by 48 in Cu–Au."}, "notes": ["Neither end member was found to have moments, and the cell was calculated without spin.", "The distances are means over each shared site's 9 nearest atoms.", "Ge is spread evenly over 2 kinds of site, though real atoms may prefer one."], "structure": {"cell": {"a": 6.697, "c": 3.545}, "sites": [["Pd", "3f", 0.3917, 0, 0], ["Pd", "3g", 0.7313, 0, 0.5], [{"Ge": 0.476, "As": 0.524}, "1a", 0, 0, 0], [{"Ge": 0.476, "As": 0.524}, "2d", "1/3", "2/3", 0.5]], "relaxed_in": "r²SCAN", "starting_structure": "one between the relaxed Pd2Ge and Pd2As, both begun in the structure of Pd2Ge, which is a calculated one from the Materials Project"}, "values": {"mixing_energy_meV_per_atom": -9.1, "interaction_parameter_eV_per_shared_site": -0.109, "formation_energy_eV_per_atom": -0.446, "density_g_per_cm3": 10.37, "volume_Å3_per_atom": 15.3, "volume_above_vegards_law_percent": -0.4, "mean_nearest_neighbour_distances_Å": {"Pd–Ge": 2.61, "Pd–As": 2.62}}, "ground_state": {"method": "r²SCAN", "program": "dft", "energy_above_hull_meV_per_atom": 9}, "notes_on_the_results": {"notes": ["Among measured and predicted phases the hull is of Pd4GeAs (Pnma) and Pd6GeAs2 (P-62m), and lies 18 meV per atom below the end members in this structure, from which the mixing energy is taken.", "The mixing energy takes the end members on the cell's own k-points, and would be −9.1 meV per atom with them on their usual meshes. In our tests on small cells of metals, the k-points left errors of up to 4 meV per atom in the mixing energy.", "The structure is the supercell's average, in Pd2Ge's symmetry, and the atoms lie up to 0.08 Å from its sites. A learned potential took the relaxation's first steps, and DFT finished it.", "The formation energy is relative to fcc Pd (ferromagnetic in r²SCAN, unlike the real metal; the moments lower that metal by about 10 meV per Pd atom), black As (not its usual form) and diamond Ge."]}, "run_times": {"this_property": ["r²SCAN single point, 5 runs (9 atoms): from 13 s (270 k-points, spin-polarised, light settings) to 34 s (112 k-points, spin-polarised) on 4 vCPUs, summing to 1.8 min.", "r²SCAN relaxation (9 atoms, 396 k-points, 4 steps): 9 s on 16 vCPUs (Intel Xeon).", "r²SCAN relaxation (9 atoms, 896 k-points, 4 steps): 39 s on 4 vCPUs (Intel Xeon 6975P-C).", "r²SCAN single point with band energies (9 atoms, 396 k-points, bands at 158 k-points): 26 s on 4 vCPUs (Intel Xeon 6975P-C).", "The learned potential PET-MAD, first guess at the structure, which DFT may not use (9 atoms): 14 s on 4 vCPUs (AMD EPYC).", "r²SCAN single point, 5 runs (9 atoms): from 13 s (96 k-points, spin-polarised) to 33 s (896 k-points) on 4 vCPUs (AMD EPYC), summing to 1.8 min.", "r²SCAN single point, 3 runs: from 26 s (9 atoms, 700 k-points) to 4.0 min (63 atoms, 100 k-points) on 16 vCPUs (AMD EPYC), summing to 5.0 min.", "r²SCAN relaxation (9 atoms, 360 k-points, 5 steps): 26 s on 4 vCPUs (AMD EPYC).", "r²SCAN relaxation, 2 runs (5 steps): 16 s (9 atoms, 896 k-points) and 3.2 min (63 atoms, 48 k-points) on 16 vCPUs (AMD EPYC).", "r²SCAN single point with band energies (9 atoms, 396 k-points, bands at 148 k-points): 42 s on 4 vCPUs (AMD EPYC).", "The learned potential PET-MAD, relaxations of the shaken end members, with the choice of their supercell (63 atoms): 1.7 min on 4 vCPUs (AMD EPYC).", "icet and the learned potential PET-MAD, search for a special quasirandom structure, and its relaxation to start DFT from (63 atoms): 94 s on 4 vCPUs (AMD EPYC).", "Together these used 2.9 vCPU-hours.", "Its runs, timed or not, include those on its pure end members."]}}